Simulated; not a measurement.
{"formula": "TiSnO4", "space_group": "Cmmm", "property": "vacancy", "of": {"defect": "O vacancy", "site": ["O", "4g", 0.2969, 0, 0], "charge": 0}, "method": {"name": "r²SCAN supercell, relaxed in a fixed cell", "program": "dft", "known_error": "In 25 pure metals the vacancy's energy was 0.3 eV from the measured one on average and up to 1.1 eV off, and O's in twelve oxides 0.8 eV and up to 1.9; no alloy or metallic compound was checked, and of magnetic compounds only two oxides, whose O vacancies were 0.3 and 0.9 eV too high."}, "notes": ["It is in a supercell of 96 atoms that repeats every 11.2 Å.", "In the compound the chemical potential of O is at most its element's, and wherever it is lower, the vacancy costs less by as much.", "Only the neutral defect was calculated, though in a crystal with a gap a charged one may cost less.", "An element's sites are numbered in the order in which the structure lists them.", "The values leave out spin–orbit coupling.", "The remaining notes are on the crystal's structure and ground state.", "The gap in r²SCAN is typically 20 to 30% too narrow, by our tests."], "values": {"formation_energy_with_its_atom_put_in_its_element_eV": 4.2, "the_same_with_no_atom_moved_eV": 4.88, "element_as": "O₂ molecules", "change_of_net_moment_muB": 0.0}, "structure": {"cell": {"a": 6.619, "b": 6.643, "c": 3.071}, "sites": [["Ti", "2a", 0, 0, 0], ["Sn", "2c", 0.5, 0, 0.5], ["O", "4g", 0.2969, 0, 0], ["O", "4j", 0, 0.1871, 0.5]], "relaxed_in": "r²SCAN", "starting_structure": "a calculated one from the Materials Project"}, "ground_state": {"method": "r²SCAN", "program": "dft", "energy_above_hull_meV_per_atom": 25, "magnetic_order": "none"}, "notes_on_the_results": {"notes": ["Of the sites that DFT relaxed, the cheapest is O1.", "Relaxing moves the nearest atoms: 1 Ti by 0.20 Å outwards; 2 Sn by 0.16 Å inwards on average.", "The crystal's gap in r²SCAN is 2.21 eV, and the vacancy leaves 2.0 electrons in it, about 0.7 eV above the valence band.", "A learned potential (PET-OMat) gave DFT its first guesses, and looked for other minima only at other sites. Also relaxed: O2 from the undistorted crystal, 0.04 eV higher (its largest move is Sn's 0.82 Å, its shortest new contact is Sn–Ti at 3.18 Å and its highest filled level lies about 0.5 eV above the valence band); O2 from its first guess, 0.58 eV higher (its largest move is Ti's 0.30 Å and its highest filled level lies about 2.6 eV above the valence band)."]}, "run_times": {"this_property": ["The learned potential PET-OMat, relaxations of a supercell with a vacancy (95 atoms, 2 defect positions): 75 s on 16 vCPUs (Intel Xeon).", "r²SCAN relaxation in a fixed cell, 5 runs (4 k-points): from 28 s (95 atoms, 6 steps) to 55 s (95 atoms, spin-polarised, 7 steps) on 16 vCPUs (AMD EPYC), summing to 3.3 min.", "r²SCAN single point, 9 runs: from 33 s to 63 s (both of those: 95 atoms, 4 k-points, spin-polarised) on 16 vCPUs (AMD EPYC), summing to 6.3 min.", "r²SCAN single point, 4 runs: from 5 s (6 atoms, 64 k-points) to 61 s (95 atoms, 4 k-points) on 4 vCPUs (AMD EPYC), summing to 2.2 min.", "Together these used 3.1 vCPU-hours.", "Its runs, timed or not, include those on the perfect crystal, but not any shared ones behind its element's energy."]}}